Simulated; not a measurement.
{"formula": "Na2U2O7", "space_group": "C2/m", "property": "refractive index and optical absorption", "method": {"name": "r²SCAN by independent particles, moved to HSE06's gap, without excitons, local fields, phonons or spin–orbit coupling", "program": "dft", "known_error": "In our tests on 54 crystals with direct gaps over 1.2 eV, it missed the refractive index measured below the gap by 3% on average, while Abbe numbers were about a quarter too high, and absorption near the edge was often only half the measured."}, "notes": ["The onsets share the error of HSE06's gap.", "The remaining notes are on the crystal's structure and ground state.", "Where empty 5f levels set the gap, that in r²SCAN can be far narrower than a hybrid functional's, and we haven't tested it against measurement.", "With spin–orbit coupling a gap in r²SCAN is usually too narrow, so it needn't be nearer the real one than the gap without."], "caution": "Some of these results are doubtful; see the notes after them.", "values": {"refractive_index_at_long_wavelengths": 1.96, "electronic_permittivity": 3.82, "refractive_index_at_589_nm": 2.01, "refractive_index_at_589_nm_by_polarisation": {"along b": 1.99, "at 53° from a": 2.02, "at 31° from c": 2.03}, "birefringence_at_long_wavelengths": 0.067, "birefringence_at_589_nm": 0.044, "abbe_number": 23, "onset_of_direct_absorption_at_1_per_μm_eV": 3.86, "onset_above_band_gap_eV": 0.23, "onset_of_direct_absorption_at_10_per_μm_eV": 4.28, "direct_absorption_at_589_nm_per_μm": 0, "efficiency_of_an_ideal_solar_cell_0.5_μm_thick_by_direct_absorption_percent": 0.2}, "structure": {"cell": {"a": 12.808, "b": 7.806, "c": 6.902, "beta": 111.59}, "sites": [["Na", "2a", 0, 0, 0], ["Na", "2b", 0, 0.5, 0], ["Na", "4h", 0, 0.2452, 0.5], ["U", "4e", 0.25, 0.25, 0], ["U", "4i", 0.2593, 0, 0.5426], ["O", "4i", 0.1053, 0, 0.4487], ["O", "4i", 0.2889, 0, 0.8987], ["O", "4i", 0.4148, 0, 0.6324], ["O", "8j", 0.0954, 0.21, 0.8904], ["O", "8j", 0.243, 0.2957, 0.6809]], "relaxed_in": "r²SCAN", "starting_structure": "a calculated one from the Materials Project"}, "ground_state": {"method": "r²SCAN", "program": "dft", "energy_above_hull_meV_per_atom": 0, "magnetic_order": "none"}, "notes_on_the_results": {"notes": ["Every transition is moved up by 1.68 eV, which makes the least direct gap 3.70 eV, as in HSE06. The band gap in HSE06 is 3.63 eV, and without phonons nothing is absorbed between the two.", "The transition across r²SCAN's least direct gap, at Γ, is forbidden or nearly so: its Kane energy 2|p|²/m is under 0.01 eV. No transition at that point up to 3.0 eV higher has a mean Kane energy of 1 eV.", "Some polarisation reaches 1 per μm at 3.82 eV, and at 4.68 eV all of them do, a spread of 0.87 eV. The first polarisation lies along b and the last perpendicular to the bc plane, 90° apart.", "Up to 11 eV, the mean ε₂, smoothed by 0.1 eV, has peaks of 4.0 at 4.9 eV and 3.0 at 8.6 eV.", "With an empty 5f shell, the real absorption can begin far under HSE06's gap. UO₃'s begins about 1 eV under it (Wei et al., Chem. Sci. 16, 6744, 2025), and uranyl salts absorb from 2.5 eV (Skrodzki et al., Sci. Rep. 8, 11629, 2018), though our HSE06 gives UO₂F₂ a gap of 5.0 eV. If p, d or f levels of uranium form a band edge, spin–orbit coupling mixes them, which can brighten a weak or forbidden transition, though not one that parity forbids, and can shrink the spread between polarisations. r²SCAN misplaces the f levels of uranium, so the transitions from or to them are unreliable.", "Spin–orbit coupling, which is left out, narrows the least direct gap by 0.47 eV, and may move the onsets by as much. A solar cell's efficiency could be far from this one.", "A uranyl group also absorbs light from about 2.5 eV (Skrodzki et al., 2018, Sci. Rep. 8, 11629), by an excitation within the group, which a band gap leaves out.", "The remaining notes are on the crystal's structure and ground state.", "The crystal's relaxation began in space group P2_1/c with 44 atoms in the primitive cell, and ended within 0.03 Å of the higher symmetry of space group C2/m."]}, "run_times": {"this_property": ["HSE06 single point with band energies (22 atoms, 30 k-points, bands at 4 k-points): 2.0 min on 16 vCPUs (Intel Xeon).", "r²SCAN single point with independent-particle optics (22 atoms, 60 k-points, 204 bands, k·p interpolation between the k-points): 3.1 min on 4 vCPUs (Intel Xeon).", "r²SCAN single point with independent-particle optics (22 atoms, 60 k-points, 1 k-point for the optics, 80 empty bands): 71 s on 4 vCPUs (Intel Xeon).", "Together these used 49 vCPU-minutes."]}}